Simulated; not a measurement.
{"formula": "MnAlBr6", "space_group": "C2/m", "property": "effective masses", "method": {"name": "r²SCAN+U+rVV10 without spin–orbit coupling or phonons, as the bare bands' conductivity masses, averaged over each edge's carriers at 300 K", "program": "The DFT code and BoltzTraP2 26.3.1"}, "notes": ["A carrier's mass is the harmonic mean over directions.", "The distance to the next band is the least at one k-point, among the states within 0.1 eV of the edge.", "The moments are held in their order, which a real crystal may have lost at 300 K. Another order, even of nearly the same energy, can halve or double a heavy mass.", "These masses can depend strongly on the U, and with the same U two codes differed by a quarter in one of our tests. Real carriers in such a crystal may hop as small polarons, which are left out.", "The remaining notes are on the crystal's structure and ground state.", "In our tests on five chlorides and bromides, the gap in r²SCAN with a U was up to 1.5 eV too narrow.", "r²SCAN+U+rVV10 can choose the wrong magnetic order, or give one to a crystal that really has none."], "caution": "Some of these results are doubtful; see the notes after them.", "structure": {"cell": {"a": 6.558, "b": 11.094, "c": 6.277, "beta": 85.24}, "sites": [["Mn", "2a", 0, 0, 0], ["Al", "2c", 0, 0, 0.5], ["Br", "4i", 0.3122, 0, 0.2591], ["Br", "8j", 0.1458, 0.1549, 0.7429]], "relaxed_in": "r²SCAN+U+rVV10 (U = 1.7 eV on Mn)", "starting_structure": "a calculated one from the Alexandria database"}, "values": {"electron_mass_mₑ": 2.2, "electron_masses_by_direction_mₑ": {"at 22° from the normal to the ab plane": 1.0, "along b": 2.7, "at 20° from [101]": 46}, "electron_density_of_states_mass_mₑ": 3.7, "effective_density_of_conduction_states_at_300_K_per_cm3": 1.8e+20, "distance_to_the_next_conduction_band_of_its_spin_eV": 2.78, "hole_mass_mₑ": 8.1, "hole_masses_by_direction_mₑ": {"along a": 5.4, "normal to the ab plane": 8.0, "along b": 17}, "hole_density_of_states_mass_mₑ": 9.1, "effective_density_of_valence_states_at_300_K_per_cm3": 6.9e+20, "distance_to_the_next_valence_band_of_its_spin_eV": 0.0}, "ground_state": {"method": "r²SCAN+U+rVV10", "program": "dft", "energy_above_hull_meV_per_atom": 86, "magnetic_order": "antiferromagnetic"}, "notes_on_the_results": {"notes": ["The gap of these bands, 0.27 eV, is well under HSE06's, 1.01, so their edges may be other states than the real ones, or have other shapes.", "The real crystal may be a metal, without these band edges.", "The magnetic cell is twice as large as the crystal's primitive cell. That folds the bands, so the next band can be the same one, brought from another wavevector.", "The remaining notes are on the crystal's structure and ground state.", "The crystal's relaxation moved far from the starting structure."], "on_the_method": {"known_error": "We have no test on magnets or on bands as narrow as its holes', whose masses depend strongly on the functional and the U, and whose real carriers often hop as small polarons."}}, "run_times": {"this_property": ["r²SCAN+U+rVV10 single point with band energies, 6 runs (16 atoms, 216 k-points, spin-polarised): from 12 s (bands at 39 k-points) to 3.1 min (bands at 320 k-points) on 16 vCPUs, summing to 8.4 min.", "BoltzTraP2, band interpolation and Boltzmann transport (16 atoms, 10 bands, 533 irreducible k-points): 5 s on 4 vCPUs (AMD EPYC).", "Together these used 2.2 vCPU-hours."]}}